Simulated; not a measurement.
{"formula": "Ba2P7Br", "space_group": "P2_1/m", "property": "dielectric response", "method": {"name": "r²SCAN perturbation theory for the field, and r²SCAN+rVV10 finite displacements for the vibrations, at 0 K", "program": "dft", "known_error": "In our tests against measurements, in r²SCAN, electronic permittivities of main-group and closed-shell compounds were typically 4% too high (65 crystals), and static ones under 20 were 4% off (85, mostly measured at room temperature)."}, "notes": ["The indices and the reflectance, at normal incidence, hold well below the gap and above the vibrations, and the polarisability is by Clausius and Mossotti's relation. A single permittivity is a mean over directions, and the single index and the reflectance follow from the mean electronic permittivity. The principal indices are listed lowest first, and the birefringence is their spread.", "Tensors have x along a and y in the plane of a and b, and a Born tensor is that of the atom at its site's listed position, with a row for each direction of the field. An element's sites are numbered in the structure's order.", "The listed frequencies are harmonic, at Γ and transverse, with each degenerate set given once. Stability away from Γ wasn't calculated.", "The remaining notes are on the crystal's structure and ground state.", "The gap in r²SCAN+rVV10 is typically 20 to 30% too narrow, by our tests."], "structure": {"cell": {"a": 6.323, "b": 6.851, "c": 11.892, "beta": 95.88}, "sites": [["Ba", "2e", 0.0666, 0.25, 0.352], ["Ba", "2e", 0.2869, 0.25, 0.9543], ["P", "2e", 0.4921, 0.25, 0.551], ["P", "2e", 0.8313, 0.25, 0.5929], ["P", "2e", 0.8328, 0.25, 0.7767], ["P", "4f", 0.3588, 0.079, 0.687], ["P", "4f", 0.3735, 0.5045, 0.1961], ["Br", "2e", 0.8459, 0.25, 0.0853]], "relaxed_in": "r²SCAN+rVV10", "starting_structure": "a calculated one from the Materials Project"}, "values": {"static_permittivity": 11.2, "electronic_permittivity": 6.23, "ionic_permittivity": 4.92, "refractive_index": 2.5, "principal_refractive_indices": [2.452, 2.512, 2.522], "birefringence": 0.07, "reflectance_below_the_gap": 0.183, "electronic_polarisability_Å3_per_formula_unit": 38.9, "static_permittivity_tensor": [[10.5, 0, 0], [0, 12.6, 0], [0, 0, 10.4]], "electronic_permittivity_tensor": [[6.33, 0, -0.1], [0, 6.31, 0], [-0.1, 0, 6.04]], "born_charges_e": [{"site": "Ba1", "mean": 2.91, "tensor": [[3.01, 0, -0.2], [0, 3.25, 0], [0.07, 0, 2.48]]}, {"site": "Ba2", "mean": 2.97, "tensor": [[2.72, 0, -0.43], [0, 2.35, 0], [-0.31, 0, 3.83]]}, {"site": "P1", "mean": -0.18, "tensor": [[0.07, 0, 0.05], [0, 0.07, 0], [-0.16, 0, -0.67]]}, {"site": "P2", "mean": -1.11, "tensor": [[-0.95, 0, 0.23], [0, -1.18, 0], [0.16, 0, -1.21]]}, {"site": "P3", "mean": 0.01, "tensor": [[-0.35, 0, -0.59], [0, 0.15, 0], [-0.42, 0, 0.22]]}, {"site": "P4", "mean": -0.35, "tensor": [[-0.35, -0.59, 0.29], [-0.69, -0.55, -0.06], [0.24, -0.09, -0.16]]}, {"site": "P5", "mean": -1.1, "tensor": [[-1.07, -0.32, 0.2], [-0.29, -0.97, -0.19], [0.12, -0.09, -1.27]]}, {"site": "Br", "mean": -1.69, "tensor": [[-1.67, 0, -0.04], [0, -1.61, 0], [-0.05, 0, -1.79]]}], "infrared_active_frequencies_cm-1": [59, 64, 67, 71, 87, 90, 91, 104, 110, 116, 124, 129, 211, 226, 237, 275, 290, 301, 329, 354, 415, 441, 441, 445, 463, 473, 480], "permittivity_that_each_adds": [0.02, 0.35, 0.0, 0.77, 0.47, 0.33, 0.78, 0.66, 0.16, 0.8, 0.08, 0.29, 0.02, 0.03, 0.09, 0.0, 0.0, 0.0, 0.0, 0.02, 0.0, 0.0, 0.0, 0.01, 0.02, 0.01, 0.01], "other_optical_frequencies_cm-1": [48, 57, 64, 70, 72, 74, 77, 78, 85, 98, 98, 105, 109, 123, 125, 211, 228, 239, 278, 294, 302, 330, 351, 414, 441, 441, 446, 466, 475, 480], "highest_polar_longitudinal_frequency_cm-1": 481}, "ground_state": {"method": "r²SCAN+rVV10", "program": "dft", "energy_above_hull_meV_per_atom": 0, "magnetic_order": "none"}, "notes_on_the_results": {"notes": ["Of the 4.92 that the ions add to the mean permittivity, 0.80 comes from the vibration at 116 cm⁻¹ (kinetic energy 61% Ba, 26% P and 13% Br), 0.78 from that at 91 cm⁻¹ (63% P and 35% Ba) and 0.77 from that at 71 cm⁻¹ (58% P, 22% Ba and 21% Br). The lowest vibration that adds 0.1 or more is at 64 cm⁻¹ (47% Br, 40% P and 13% Ba), and adds 0.35. The polar vibrations' mean frequency, weighted by what each adds and taken over inverse squares, is 91 cm⁻¹.", "The lowest optical vibration's kinetic energy is 58% Ba and 34% P, and the highest one's 100% P.", "The structure's symmetry forbids piezoelectricity."]}, "run_times": {"this_property": ["r²SCAN+rVV10 finite-difference Γ-point phonons with their ground state (20 atoms, 36 k-points): 2.3 min on 16 vCPUs (AMD EPYC).", "r²SCAN DFPT permittivity and Born charges with their ground state (20 atoms, 36 k-points, further k-points of its own for the field's response): 53 s on 16 vCPUs (AMD EPYC).", "Together these used 51 vCPU-minutes."]}}